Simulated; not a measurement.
{"formula": "Cr2GeC", "space_group": "P6_3/mmc", "property": "the elastic constants, and the bulk, shear and Young's moduli", "method": {"name": "small strains, starting from the crystal as relaxed in LDA", "program": "our DFT code", "run_in": "LDA", "as_run": ["Our DFT code strained the relaxed crystal, in LDA."], "in_general": "The cell is strained slightly along each independent direction, its atoms are relaxed, and the elastic constants are read from the stresses, in the ground state's own method and magnetic order. The moduli are Hill's means for a dense polycrystal at 0 K. They say how a perfect crystal gives at first, and nothing of when it yields or breaks. Our DFT code, VASP or ABINIT gives the forces and stresses, and our own scripts fit the constants to them. Outside our DFT code they also relax the atoms, and they correct VASP's stress for its cutoff."}, "notes": ["Our DFT code strained the relaxed crystal, in LDA."], "values": {"bulk_modulus_in_GPa": 235, "shear_modulus_in_GPa": 96, "Young's_modulus_in_GPa": 253}, "structure": {"cell": {"a": 2.879, "c": 11.765}, "sites": [["Cr", "4f", "1/3", "2/3", 0.5859], ["Ge", "2c", "1/3", "2/3", 0.25], ["C", "2a", 0, 0, 0]], "relaxed_in": "LDA", "starting_structure": "a calculated one from the Materials Project"}, "notes_on_the_results": {"notes": ["Elastic constants in GPa (atoms relaxed under strains of about 2%, x along a and y in the plane of a and b): C₁₁ = 352, C₁₂ = 174, C₁₃ = 168, C₃₃ = 392, C₄₄ = 97.6.", "A polycrystal, by Hill's mean: bulk modulus 235 GPa, shear modulus 95.6 GPa, Young's modulus 253 GPa, Poisson's ratio 0.32."]}, "run_times": {"this_calculation": ["Our DFT code, LDA relaxation in a fixed cell for the elastic constants, 4 runs (8 atoms, 3,174 k-points): from 9 s (3 steps) to 43 s (4 steps) on 16 vCPUs (AMD EPYC), summing to 99 s."]}}